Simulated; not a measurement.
{"formula": "Y3Pd2Al9", "space_group": "Immm", "property": "optical response and colour of a metal", "method": {"name": "r²SCAN", "program": "dft", "known_error": "In our tests on 21 metals, its reflectance near 633 nm missed the measured one by 4 percentage points in the median, but by 19 to 28 in copper, TiN and AuAl₂, and in an earlier test by 38 in VN."}, "notes": ["The spectrum is that of independent particles, without local fields or spin–orbit coupling. The free electrons' damping isn't calculated, but taken as 0.1 eV. The transitions between bands are smeared by 0.1 eV, and their lifetimes, which would smooth peaks and dips, are left out.", "A reflectance is a flat surface's at normal incidence, and the colour is that of its mirror reflection in daylight. They and ε are means over polarisations. The film is free-standing and has that mean ε, and the sunlight is AM1.5G. The sphere is far smaller than the wavelength, and a value for a range is a mean over photon energy.", "The lowest plasmon is taken as the first energy at which ε₁ rises through zero with an ε₂ under 2, or under 5 if that zero is sharp. The strongest peak of energy loss can lie far higher. Over 8 eV ε₁ often grazes zero, so the plasmon can be many eV wide, and another zero could have counted. Its energy hasn't been tested against measurement."], "values": {"unscreened_plasma_energy_of_free_electrons_eV": 3.0, "least_unscreened_plasma_energy_over_polarisations_eV": 2.49, "polarisation_of_plasmon_and_onset": "along b", "lowest_plasmon_eV": 14.84, "interband_onset_eV": null, "reflectance_percent": {"450 nm": 56, "550 nm": 59, "633 nm": 58, "650 nm": 58}, "permittivity_at_633_nm": {"ε1": 1.4, "ε2": 27}, "interband_ε2": {"0.5 eV": 44, "0.75 eV": 37, "1 eV": 36, "1.25 eV": 34, "1.5 eV": 32, "2 eV": 27, "3 eV": 16, "5 eV": 7.8}, "colour_CIELAB": {"L*": 81, "a*": -1, "b*": 2, "C*": 2}, "sunlight_absorbed_by_an_opaque_piece_percent": 41, "daylight_through_a_10_nm_film_percent": 18, "width_of_hyperbolic_range_eV": 0.0, "absorption_of_a_small_sphere_in_water_um2_per_um3": {"400 to 700 nm": 13, "700 to 1350 nm": 3.9}, "mean_interband_ε2_from_800_to_2500_nm": 36}, "structure": {"cell": {"a": 4.292, "b": 9.796, "c": 12.402}, "sites": [["Y", "2a", 0, 0, 0], ["Y", "4i", 0, 0, 0.3028], ["Pd", "4h", 0, 0.1983, 0.5], ["Al", "2d", 0.5, 0, 0.5], ["Al", "8l", 0, 0.282, 0.1297], ["Al", "8l", 0, 0.3659, 0.3437]], "relaxed_in": "r²SCAN", "starting_structure": "a calculated one from the Alexandria database"}, "ground_state": {"method": "r²SCAN", "program": "dft", "energy_above_hull_meV_per_atom": 26, "magnetic_order": "none"}, "notes_on_the_results": {"notes": ["The free electrons' plasma energy is 3.00 eV (3.2 along a, 3.3 along b and 2.5 along c). The plasmon is given for light polarised along b, where the crystal conducts best. That polarisation's ε₁ first rises through zero at 0.55 eV, but with an ε₂ of 39 that is too damped to count as a plasmon. The lowest zero that is sharp, or has little loss, is the plasmon at 14.84 eV.", "For light polarised along b, the ε₂ of the transitions between bands is already over 1 at 0.3 eV, the lowest energy that is looked at, so no onset is given. A clear window, in which it stays under 1 just above the plasmon, is looked for only where the plasmon lies under 5 eV.", "At 633 nm, by axis, ε is 2.4 + 26i along a, −4.5 + 22i along b and 6.5 + 33i along c. Depending on the polarisation, it reflects 57% along a, 59% along b and 59% along c, a contrast of 3 points by the unrounded values.", "The absorption of a small sphere of it in water has no strong, clear peak between 0.5 and 5 eV, but rises to 68 μm² per μm³ by 5 eV. The sphere's plasmon needs ε₁ near −3.5 and a small ε₂.", "From 1.21 eV to 2.22 eV, ε₁ is negative for one polarisation and positive for another, and that is the widest of several such stretches. But to count as hyperbolic it has to be larger in size than ε₂ in both, and no such range is 0.05 eV wide. Within that stretch it comes nearest at 1.88 eV, where ε is 3.0 + 28i along a, −5.1 + 24i along b and 9.6 + 31i along c."]}, "run_times": {"this_property": ["r²SCAN single point with independent-particle optics (14 atoms, 288 k-points, 101 empty bands, k·p interpolation between the k-points): 11 min on 16 vCPUs (AMD EPYC)."]}}